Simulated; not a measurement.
{"formula": "Y2MnFeCl2", "space_group": "P3m1", "property": "orbital make-up of the electronic states", "method": {"name": "r²SCAN+rVV10, with Löwdin's projections of the states", "program": "our DFT code", "known_error": "In our tests on 61 crystals, our DFT code and VASP agreed within 0.05 eV on a centre and 1 point on a share nine times in ten, but another choice of orbitals often changes a share by 10 to 60% of itself, and typically moves a centre by 0.1 eV, or by 0.3 for an early metal's d and 0.7 for a metal's p."}, "notes": ["Our DFT code projects the states on free atoms' orbitals, made orthogonal by Löwdin's method, and our own script averages over energy, so counts and shares are approximate.", "A shell's centre is the mean energy of the middle 80% of its filled states, over all its element's atoms, and its marks are the means around their 10% and 90% points. Its count includes its share of the bonds, so a formally empty shell has one too.", "Energies are from the Fermi level, and states are counted down to −12 eV, or −17 for Y 4d and Cl 3p. A shell may have gaps between its marks, so its centre is a mean and needn't be a level. Weight in a distant band can pull a mark far out, and the centre too.", "Densities of states are of both spins, and are converged to about 5%, except beside narrow peaks and in dips. Those at the Fermi level are averaged over about 0.1 eV, so beside a steep edge they take in its tail.", "The rest of the states lies in shells that aren't named, such as most elements' outer s, or in no orbital, as between the atoms. Most metals' empty p shells aren't projected on, so their neighbours' counts and shares take in part of that weight.", "The d shell of Y is wide enough to take in part of the neighbours' states, so its weight in the filled states and at the Fermi level can be too high.", "The remaining notes are on the crystal's structure and ground state.", "Without a U, r²SCAN+rVV10 can turn an insulating oxide or halide with moments into a metal.", "r²SCAN+rVV10 can give a metal moments that are too large, or that the real one lacks, and can choose the wrong order."], "caution": "The crystal's structure or ground state is in some doubt; see the notes after the results.", "values": {"filled_shells": {"Y 4d": {"electrons_per_atom": 1.9, "centre_eV": -2.76, "lower_mark_eV": -5.7, "upper_mark_eV": -0.7}, "Mn 3d": {"electrons_per_atom": 5.8, "centre_eV": -2.65, "lower_mark_eV": -3.7, "upper_mark_eV": -0.7}, "Fe 3d": {"electrons_per_atom": 6.8, "centre_eV": -2.73, "lower_mark_eV": -3.7, "upper_mark_eV": -1.0}, "Cl 3p": {"electrons_per_atom": 5.4, "centre_eV": -5.45, "lower_mark_eV": -6.2, "upper_mark_eV": -4.6}}, "states_at_the_fermi_level_per_eV_per_atom": 0.24, "mean_states_per_eV_per_atom_in_ranges_from_the_fermi_level": {"−1.5 to 0 eV": 0.62, "−0.3 to 0 eV": 0.25, "0 to 0.3 eV": 0.28, "0 to 1.5 eV": 0.76}, "shares_at_the_fermi_level_percent": {"Fe 3d": 34, "Mn 3d": 33, "Y 4d": 20, "Cl 3p": 1, "the rest": 11}, "states_at_the_fermi_level_per_eV_per_atom_of_its_element": {"Y 4d": 0.15, "Mn 3d": 0.48, "Fe 3d": 0.5, "Cl 3p": 0.008}}, "structure": {"cell": {"a": 3.829, "c": 10.565}, "sites": [["Y", "1a", 0, 0, 0], ["Y", "1a", 0, 0, 0.3995], ["Mn", "1b", "1/3", "2/3", 0.1899], ["Fe", "1c", "2/3", "1/3", 0.2148], ["Cl", "1b", "1/3", "2/3", 0.5609], ["Cl", "1c", "2/3", "1/3", 0.8394]], "relaxed_in": "r²SCAN+rVV10", "starting_structure": "a calculated one from the Open Quantum Materials Database"}, "ground_state": {"method": "r²SCAN+rVV10", "program": "our DFT code", "energy_above_hull_meV_per_atom": 88, "magnetic_order": "ferrimagnetic", "kind_of_order_is_decided_in_this_method": false}, "notes_on_the_results": {"notes": ["Within 1.5 eV of the Fermi level the density of states, per eV and atom and averaged over about 0.1 eV, is highest (1.15) at +0.75 eV. Within 1.5 eV of the Fermi level it is lowest (0.23) at −0.40 eV.", "The remaining notes are on the crystal's structure and ground state.", "The magnetic order is undecided, since the lowest states are too close to rank with confidence."]}, "run_times": {"this_property": ["Our DFT code, r²SCAN+rVV10 single point with density of states (6 atoms, 484 k-points, 2,800-point k-mesh for the density of states, spin-polarised): 80 s on 16 vCPUs (Intel Xeon)."]}}